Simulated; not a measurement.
{"formula": "WMoSe4", "space_group": "P-6m2", "property": "point defect", "of": {"defect": "N on Se's site", "site": ["Se", "2h", "1/3", "2/3", 0.1267]}, "method": {"name": "HSE06 supercell at one k-point, with the atoms held where r²SCAN+rVV10 left them after a search in PBEsol, and corrected for its size", "program": "VASP 6.6.1, with our DFT code for the band gap and the permittivities, and pydefect 0.10.1 for the correction", "known_error": "Only two deep acceptors' levels were checked, which were 0.06 and 0.13 eV deeper than measured."}, "notes": ["Charges from +1 to −1 were calculated, in a supercell of 54 atoms whose images lie 9.9 Å apart. There, at one mean-value k-point, away from Γ, VASP relaxed seven defect structures with PBEsol, and then, with r²SCAN+rVV10, the best at each charge that the defect held. A relaxation stops, often at its first step in the second functional, once it is predicted to gain under 4 meV more in the first or 8 meV in the second, and that gain is counted. One that runs out of steps may have up to 50 meV left. The size correction (after Kumagai and Oba) uses a static permittivity of 6.6 to 15.5 by axis. Of two sites it is on the one that is lowest at a charge of −1, by 0.12 eV in PBEsol. Its other charges were started only there, and on another site its levels may differ.", "Only the nearest neighbours are listed, so longer bonds may be left out."], "caution": "Some of these results are doubtful; see the notes after them.", "structure": {"cell": {"a": 3.305, "c": 13.125}, "sites": [["W", "1a", 0, 0, 0], ["Mo", "1d", "1/3", "2/3", 0.5], ["Se", "2h", "1/3", "2/3", 0.1267], ["Se", "2i", "2/3", "1/3", 0.3737]], "relaxed_in": "r²SCAN+rVV10", "starting_structure": "a calculated one from the Open Quantum Materials Database"}, "values": {"host_band_gap_eV": 1.42, "stable_charges": [0, -1], "transition_levels": [{"charges": "0/-1", "above_valence_band_eV": null, "below_conduction_band_eV": null}]}, "ground_state": {"method": "r²SCAN+rVV10", "program": "our DFT code", "energy_above_hull_meV_per_atom": 3, "magnetic_order": "none"}, "notes_on_the_results": {"notes": ["VASP then ran HSE06 on two of the defect's structures and on the perfect cell, with the atoms held. Those are the states that were stable in r²SCAN or might become so, and the hybrid hasn't tested any other charge. The valence-band top is the perfect cell's highest level, moved by r²SCAN's step from its k-point to the true top, and the gap of 1.4 eV is HSE06's by our DFT code. These values leave out spin–orbit coupling, which narrows the ground state's gap by 0.07 eV.", "A carrier that is widely spread in r²SCAN isn't shown to be localised in the hybrid. In so small a cell its exchange with itself and the size correction then make its level too deep, so that isn't settled. In our tests such acceptors came out 0.15 to 0.35 eV deeper than measured.", "As the Fermi level rises through the gap, the defect's charge goes from 0 to −1. (0/−1) isn't settled, and came out 0.70 eV above the valence-band top and 0.72 eV below the conduction-band bottom. No positive state was found to be stable in the gap.", "Counting from the valence-band top, the study from r²SCAN+rVV10's energies, in the same gap, has (0/−1) at 0.44 eV.", "At a charge of −1, it has 3 W at 2.02 Å, where Se had 3 W at 2.53 Å, and lies 0.7 Å off the site. At a charge of 0, with one unpaired electron and 61% of the atoms' spin on two W and one N, it has 3 W at 2.01 Å, where Se had 3 W at 2.53 Å, and lies 0.7 Å off the site.", "The remaining notes are on the crystal's structure and ground state.", "The crystal's relaxation began in space group Amm2 with 6 atoms in the primitive cell, and ended within 0.03 Å of the higher symmetry of space group P-6m2.", "At its size, the gap in r²SCAN+rVV10 is typically 20 to 40% too narrow, by our tests, and can be under half the real one."]}, "run_times": {"this_property": ["Our DFT code, r²SCAN single point, 2 runs (6 atoms): 6 s (96 k-points) and 13 s (363 k-points) on 4 vCPUs (AMD EPYC).", "Our DFT code, r²SCAN single point with band energies, 4 runs (6 atoms): from 12 s (96 k-points, bands at 131 k-points) to 16 s (96 k-points, bands at 56 k-points) on 4 vCPUs (AMD EPYC), summing to 55 s.", "Our DFT code, HSE06 single point with band energies (6 atoms, 128 k-points, bands at 4 k-points): 72 s on 16 vCPUs (AMD EPYC).", "Our DFT code, r²SCAN DFPT Γ-point phonons, permittivity and Born charges with their ground state (6 atoms, 200 k-points, further k-points of its own for the field's response): 44 s on 16 vCPUs (AMD EPYC).", "pydefect, finite-size charge corrections, 7 runs: 2 s each on 4 vCPUs, summing to 14 s.", "Its runs, timed or not, include those on the perfect crystal, and the semilocal search for the defect's structures."]}}